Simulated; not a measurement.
{"formula": "PbLa3VO8", "space_group": "Cmcm", "property": "effective masses", "method": {"name": "r²SCAN without spin–orbit coupling or phonons, as the bare bands' conductivity masses, averaged over each edge's carriers at 300 K", "program": "The DFT code and BoltzTraP2 26.3.1"}, "notes": ["A carrier's mass is the harmonic mean over directions.", "The distance to the next band is the least at one k-point, among the states within 0.1 eV of the edge.", "Coordinates of k are in the reciprocal axes of the conventional cell.", "The remaining notes are on the crystal's structure and ground state.", "In our tests on thirteen oxides of pentavalent V, the gap in r²SCAN was from 13% narrower than the measured one to 30% wider, and more often wider."], "caution": "Some of these results are doubtful; see the notes after them.", "structure": {"cell": {"a": 5.879, "b": 17.956, "c": 7.913}, "sites": [["Pb", "4c", 0, 0.2103, 0.25], ["La", "4c", 0, 0.0067, 0.25], ["La", "8f", 0, 0.3954, 0.5115], ["V", "4c", 0, 0.8133, 0.25], ["O", "8e", 0.2577, 0, 0], ["O", "8f", 0, 0.2404, 0.5742], ["O", "8g", 0.234, 0.8727, 0.25], ["O", "8g", 0.2479, 0.118, 0.25]], "relaxed_in": "r²SCAN", "starting_structure": "a measured one from the Crystallography Open Database"}, "values": {"electron_mass_mₑ": 3.7, "electron_masses_by_direction_mₑ": {"along c": 1.8, "along a": 4.5, "along b": 30}, "electron_density_of_states_mass_mₑ": 6.9, "effective_density_of_conduction_states_at_300_K_per_cm3": 4.6e+20, "conduction_bottom_at": "zone-boundary point k = (0, 0, 0.5)", "distance_to_the_next_conduction_band_eV": 0.0, "hole_mass_mₑ": 4.1, "hole_masses_by_direction_mₑ": {"along a": 2.0, "along c": 7.2, "along b": 10}, "hole_density_of_states_mass_mₑ": 8.6, "effective_density_of_valence_states_at_300_K_per_cm3": 6.3e+20, "valence_top_at": "near k = (0.47, 0.08, 0.28)", "distance_to_the_next_valence_band_eV": 0.0}, "ground_state": {"method": "r²SCAN", "program": "dft", "energy_above_hull_meV_per_atom": 0, "magnetic_order": "none"}, "notes_on_the_results": {"notes": ["Two bands meet at the conduction bottom.", "HSE06 puts the valence top near k = (0.33, 0, 0), so the holes' masses may differ from these."], "on_the_method": {"known_error": "We have no test on bands as narrow as its electrons' and holes', whose masses depend strongly on the functional, and whose real carriers often hop as small polarons."}}, "run_times": {"this_property": ["r²SCAN single point with band energies, 5 runs (26 atoms, 24 k-points): from 15 s (bands at 34 k-points) to 96 s (bands at 320 k-points) on 16 vCPUs (AMD EPYC), summing to 4.2 min.", "r²SCAN single point with band energies (26 atoms, 24 k-points, bands at 2 k-points): 23 s on 4 vCPUs (AMD EPYC).", "BoltzTraP2, band interpolation and Boltzmann transport (26 atoms, 9 bands, 440 irreducible k-points): 7 s on 4 vCPUs (Intel Xeon).", "Together these used 69 vCPU-minutes."]}}